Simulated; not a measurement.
{"formula": "Rb3TlBr4", "space_group": "I4/mmm", "property": "Bader charges", "method": {"name": "r²SCAN+rVV10, with Bader's analysis of the density", "program": "our DFT code", "known_error": "In our tests on over 100 crystals, our DFT code's and VASP's mean charges of an element differed by 0.01 e in the median, and by about 0.3 e at most, in perchlorates, where our DFT code's match a calculation with all the electrons."}, "notes": ["A Bader charge is not an oxidation state: in a salt it's usually smaller, and in an alloy it also counts how the atoms share the space.", "Our own script averages the atoms' charges, and gives any maximum of the density on a bond between two like atoms of a non-metal or metalloid to those atoms.", "The values leave out spin–orbit coupling.", "The remaining notes are on the crystal's structure and ground state.", "Without spin–orbit coupling, the gap in r²SCAN+rVV10 of a halide of Tl or Pb is typically about 10% too narrow.", "With spin–orbit coupling a gap in r²SCAN+rVV10 is usually too narrow, so it needn't be nearer the real one than the gap without."], "values": {"mean_charges_e": {"Rb": 0.84, "Tl": 0.67, "Br": -0.79}, "mean_basin_volumes_Å3": {"Rb": 29.2, "Tl": 34.9, "Br": 46.3}}, "structure": {"cell": {"a": 6.778, "c": 13.56}, "sites": [["Rb", "2a", 0, 0, 0], ["Rb", "4d", 0, 0.5, 0.25], ["Tl", "2b", 0, 0, 0.5], ["Br", "4c", 0, 0.5, 0], ["Br", "4e", 0, 0, 0.2543]], "relaxed_in": "r²SCAN+rVV10", "starting_structure": "a calculated one from the Alexandria database"}, "ground_state": {"method": "r²SCAN+rVV10", "program": "our DFT code", "energy_above_hull_meV_per_atom": 11, "magnetic_order": "none"}, "run_times": {"this_property": ["Our DFT code, r²SCAN+rVV10 single point with Bader charges (8 atoms, 147 k-points): 38 s on 4 vCPUs (Intel Xeon)."]}}